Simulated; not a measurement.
{"formula": "SrFe(CO3)2", "space_group": "P-1", "property": "magnetic ground state among collinear orders", "method": {"name": "r²SCAN+U (U = 2.5 eV on Fe)", "program": "dft", "known_error": "On oxides and halides with a U in our tests, it told rightly whether a magnet has a net moment or is an antiferromagnet in 158 of 184, missed measured ordered moments by 0.3 μB on average, and gave an order to 10 of 11 that really have none. Its competing phases and elements may have used any of our builds. Put on one zero, their energies agreed within 0.13 meV per atom in nine of ten, but about one magnetic run in fifty ended in another state."}, "notes": ["The moments are spins alone, and a site's is that within a sphere whose radius is about 0.4 of its atom's shortest bond.", "In our tests on oxides, the gap in r²SCAN with a U missed measured ones by 0.5 eV on average, and was about as often too wide as too narrow.", "With a U, an order of the d orbitals can distort a crystal far more than it really does."], "caution": "Some of these results are doubtful; see the notes after them.", "values": {"magnetic_order": "antiferromagnetic", "kind_of_order_is_decided_in_this_method": true, "net_moment_μB_per_formula_unit": 0.0, "site_moments_μB": {"Fe": [3.47, -3.47]}, "list_of_orders": [{"order": "the ground state's order (spins opposed in half of the Fe–Fe pairs at 4.91 Å, all at 6.20 Å and none at 6.28 Å)", "energy_meV_per_magnetic_atom": -3.9}, {"order": "spins opposed in half of the Fe–Fe pairs at 4.91 Å, none at 6.20 Å and all at 6.28 Å", "energy_meV_per_magnetic_atom": -3.9}, {"order": "spins opposed in all of the Fe–Fe pairs at 4.91 Å, none at 6.20 Å and all at 6.28 Å", "energy_meV_per_magnetic_atom": -2.9}, {"order": "spins opposed in all of the Fe–Fe pairs at 4.91 Å, all at 6.20 Å and none at 6.28 Å", "energy_meV_per_magnetic_atom": -2.9}, {"order": "parallel spins", "energy_meV_per_magnetic_atom": 0}]}, "structure": {"cell": {"a": 4.912, "b": 4.916, "c": 6.205, "alpha": 90.56, "beta": 112.41, "gamma": 118.42}, "sites": [["Sr", "1a", 0, 0, 0], ["Fe", "1g", 0, 0.5, 0.5], ["C", "2i", 0.4773, 0.2409, 0.722], ["O", "2i", 0.2405, 0.2906, 0.7203], ["O", "2i", 0.2428, 0.5274, 0.2702], ["O", "2i", 0.438, 0.9651, 0.7305]], "relaxed_in": "r²SCAN+U (U = 2.5 eV on Fe)", "starting_structure": "a calculated one from the Open Quantum Materials Database"}, "ground_state": {"method": "r²SCAN+U", "program": "dft", "energy_above_hull_meV_per_atom": 22}, "notes_on_the_results": {"notes": ["By their coarse meshes of k-points, the list's energies can be several meV off.", "The crystal's relaxation began in space group R-3m with 10 atoms in the primitive cell, and didn't keep that symmetry.", "Spins are opposed in half of the Fe–Fe pairs at 4.91 Å and in all at 5.03 Å. The spins form alternating (1 0 −1) layers, 4.2 Å apart.", "This is the lowest state found from 20 collinear starts. The list's distances and energies, per Fe, are from rougher runs with fewer k-points, on one structure close to the final one. With the two compared states relaxed and with the full k-points, this state lies 3.9 meV per Fe below parallel spins. The list leaves out further states.", "Parallel spins end 507 meV per Fe lower from a later start than from their first one, which may come from another structure, other moments or another filling of the orbitals.", "The electrons with a U may settle in several states, and this is the lowest that a search found in this cell. The orbitals with a U have less symmetry than the starting structure, and the atoms were free to follow."]}}